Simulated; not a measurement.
{"formula": "Pd2In3", "space_group": "P-3m1", "property": "optical response and colour of a metal", "method": {"name": "r²SCAN", "program": "dft", "known_error": "In our tests on 21 metals, its reflectance near 633 nm missed the measured one by 4 percentage points in the median, but by 19 to 28 in copper, TiN and AuAl₂, and in an earlier test by 38 in VN."}, "notes": ["The spectrum is that of independent particles, without local fields or spin–orbit coupling. The free electrons' damping isn't calculated, but taken as 0.1 eV. The transitions between bands are smeared by 0.1 eV, and their lifetimes, which would smooth peaks and dips, are left out.", "A reflectance is a flat surface's at normal incidence, and the colour is that of its mirror reflection in daylight. They and ε are means over polarisations. The film is free-standing and has that mean ε, and the sunlight is AM1.5G. The sphere is far smaller than the wavelength, and a value for a range is a mean over photon energy. The dip is the lowest clear local minimum from 390 to 750 nm, and its place is only rough.", "The lowest plasmon is taken as the first energy at which ε₁ rises through zero with an ε₂ under 2, or under 5 if that zero is sharp. The strongest peak of energy loss can lie far higher. Over 8 eV ε₁ often grazes zero, so the plasmon can be many eV wide, and another zero could have counted. Its energy hasn't been tested against measurement."], "values": {"unscreened_plasma_energy_of_free_electrons_eV": 5.81, "least_unscreened_plasma_energy_over_polarisations_eV": 4.9, "polarisation_of_plasmon_and_onset": "across c", "lowest_plasmon_eV": 12.09, "interband_onset_eV": null, "reflectance_percent": {"450 nm": 54, "550 nm": 59, "633 nm": 59, "650 nm": 59}, "permittivity_at_633_nm": {"ε1": -3.6, "ε2": 22}, "dip_in_reflectance": {"wavelength_nm": 460, "reflectance_percent": 53}, "interband_ε2": {"0.5 eV": 33, "0.75 eV": 17, "1 eV": 11, "1.25 eV": 17, "1.5 eV": 22, "2 eV": 21, "3 eV": 14, "5 eV": 6.7}, "plasmonic_quality_−ε1/ε2_at_633_nm": 0.16, "colour_CIELAB": {"L*": 81, "a*": 0, "b*": 4, "C*": 4}, "sunlight_absorbed_by_an_opaque_piece_percent": 39, "daylight_through_a_10_nm_film_percent": 23, "width_of_hyperbolic_range_eV": 0.0, "absorption_of_a_small_sphere_in_water_um2_per_um3": {"400 to 700 nm": 16, "700 to 1350 nm": 6.2}, "mean_interband_ε2_from_800_to_2500_nm": 18}, "structure": {"cell": {"a": 4.562, "c": 5.537}, "sites": [["Pd", "2d", "1/3", "2/3", 0.1493], ["In", "1a", 0, 0, 0], ["In", "2d", "1/3", "2/3", 0.6445]], "relaxed_in": "r²SCAN", "starting_structure": "a calculated one from the Materials Project"}, "ground_state": {"method": "r²SCAN", "program": "dft", "energy_above_hull_meV_per_atom": 0, "magnetic_order": "none"}, "notes_on_the_results": {"notes": ["The free electrons' plasma energy is 5.81 eV (6.2 across c and 4.9 along c). The plasmon is given for light polarised across c, where the crystal conducts best. That polarisation's ε₁ first rises through zero at 1.36 eV, but with an ε₂ of 18 that is too damped to count as a plasmon. The lowest zero that is sharp, or has little loss, is the plasmon at 12.09 eV.", "Up to 8 eV, the mean ε₂ of the transitions between bands has a local peak of 24 at 1.7 eV. For light polarised across c, the ε₂ of the transitions between bands is already over 1 at 0.3 eV, the lowest energy that is looked at, so no onset is given. A clear window, in which it stays under 1 just above the plasmon, is looked for only where the plasmon lies under 5 eV.", "At 633 nm, by axis, ε is −6.3 + 20i across c and 1.8 + 26i along c. Depending on the polarisation, it reflects 60% across c and 57% along c, a contrast of 3 points.", "The absorption of a small sphere of it in water has no strong, clear peak between 0.5 and 5 eV, but rises to 69 μm² per μm³ by 5 eV. The sphere's plasmon needs ε₁ near −3.5 and a small ε₂.", "From 1.62 eV to 2.02 eV, ε₁ is negative for one polarisation and positive for another, and that is the widest of several such stretches. But to count as hyperbolic it has to be larger in size than ε₂ in both, and no such range is 0.05 eV wide. Within that stretch it comes nearest at 1.76 eV, where ε is −4.7 + 25i across c and 4.5 + 24i along c."]}, "run_times": {"this_property": ["r²SCAN single point with independent-particle optics (5 atoms, 800 k-points, 40 empty bands): 39 min on 4 vCPUs (Intel Xeon)."]}}